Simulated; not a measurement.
{"formula": "CaRh3Sn6", "space_group": "Cmcm", "property": "electric field gradients and quadrupole couplings", "method": {"name": "r²SCAN", "program": "dft", "known_error": "In our tests on 74 crystals, 83 quadrupole couplings of various elements lay typically 10% from the measured ones, and within 25% four times in five, though small ones can be far off."}, "notes": ["The gradients are for atoms at rest. Vzz is the tensor's principal value of largest size. A coupling is the size of eQVzz/h, for the isotope's tabulated quadrupole moment Q (Stone, IAEA, INDC(NDS)-0833, 2021). A site's number counts its element's sites in the structure's order.", "Spin–orbit coupling is left out, which can move the gradients at and beside Sn. In our tests it moved some heavy elements' by next to nothing, and Bi's in Bi₂Se₃ by over half.", "The remaining notes are on the crystal's structure and ground state.", "r²SCAN puts grey tin, the reference for Sn, about 0.1 eV per atom too far below white tin, the metal (against the real difference in Mehl et al., arXiv:2010.07168). So a metal's formation energy can be about 0.1 eV too high for each Sn atom, as our fit to measured intermetallics also finds, with a wide scatter. That changes its energy above the hull only where elemental Sn is a competing phase."], "caution": "Some of these results are doubtful; see the notes after them.", "values": {"sites": {"Ca": {"Vzz_1e21_V_per_m2": -1.12, "asymmetry": 0.33, "Vzz_axis": "along c", "isotope": "43Ca", "quadrupole_coupling_size_MHz": 1.1, "highest_NQR_line_MHz": 0.233}, "Rh1": {"Vzz_1e21_V_per_m2": -3.75, "asymmetry": 0.63}, "Rh2": {"Vzz_1e21_V_per_m2": 2.26, "asymmetry": 0.48}, "Sn1": {"Vzz_1e21_V_per_m2": 20.9, "asymmetry": 0.6}, "Sn2": {"Vzz_1e21_V_per_m2": -34.2, "asymmetry": 0.7}, "Sn3": {"Vzz_1e21_V_per_m2": 15.6, "asymmetry": 0.95}, "Sn4": {"Vzz_1e21_V_per_m2": 22.3, "asymmetry": 0.25}}}, "structure": {"cell": {"a": 7.938, "b": 26.293, "c": 4.315}, "sites": [["Ca", "4c", 0, 0.0885, 0.25], ["Rh", "4c", 0, 0.5374, 0.25], ["Rh", "8g", 0.1933, 0.7142, 0.25], ["Sn", "4c", 0, 0.2511, 0.25], ["Sn", "4c", 0, 0.6337, 0.25], ["Sn", "8g", 0.1911, 0.8313, 0.25], ["Sn", "8g", 0.2089, 0.4531, 0.25]], "relaxed_in": "r²SCAN", "starting_structure": "a guess, made by putting other elements into a known structure and scaling its cell"}, "ground_state": {"method": "r²SCAN", "program": "dft", "energy_above_hull_meV_per_atom": 53, "magnetic_order": "none"}, "notes_on_the_results": {"notes": ["At Rh1, Rh2, Sn1, Sn2, Sn3 and Sn4, a coarser mesh of k-points may change the gradient by up to a quarter, or by 0.04 × 10²¹ V/m² where it is small.", "Where the asymmetry is near 1, Vzz's sign and axis say little."]}, "run_times": {"this_property": ["r²SCAN single point with electric field gradients, 2 runs (20 atoms): 24 s (192 k-points) and 58 s (432 k-points) on 16 vCPUs (Intel Xeon)."]}}